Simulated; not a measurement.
{"material": "amorphous Ta₅₉Ba₂₃Si₁₈ oxide", "family": "optical oxide films and glasses", "design": {"base": "Ta", "second": "Si", "second_percent": 18, "third": "Ba", "third_percent": 23, "fourth": null, "fourth_percent": 0}, "nominal_atomic_percent": {"Ba": 7.5, "O": 67.37, "Si": 5.87, "Ta": 19.25}, "method": "One cell of this glass, which learned potentials quenched from the melt and DFT then relaxed. One cell's values scatter about the glass's. Springs kept the hot anions from pairing. So fast a quench leaves more disorder than a real glass has, and the composition may really crystallise or unmix. VASP then calculated the cells in r²SCAN+rVV10 at one k-point, without spin. A cell counts as relaxed if no force is over 0.15 eV/Å. A learned potential proposes how the ions follow a strain or a field, and directions in which it slides are pinned. That can leave one cell's modulus a fifth too high. The moduli are Voigt's averages, an upper bound. Neighbours are counted within 1.32 times the cation's usual distance to its three nearest anions, and their means are over the cations. The mean bond length averages each kind of bond's median. The formation energy is from the elements' crystals and molecules, whose runs had their own cutoff and k-meshes, with no correction. The electrons' responses are plain r²SCAN's. The spectrum is of independent electrons on a finer mesh, with the empty bands raised by HSE06's shift. Tauc's line is fitted where α is 30,000 to 200,000 per cm, and no gap is given where it ends well below the cells' lowest transitions. The index is at 633 nm, from ε∞ in a finite field, with that spectrum's dispersion.", "check_against_measurements": {"summary": "Against measurements on dense films and bulk glasses of oxides and oxynitrides, this method's mean error, and its root-mean-square error in a change, were: density 1% low and 5% (45 cases); Young's modulus 18% low and 21% (29 cases); index 1% high and 3% (34 cases); dielectric constant κ 3% low and 37% (76 cases); Tauc gap 13% low and 23% (31 cases, and 1 with no value). Over amorphous materials of all sorts, they were 1% high and 2% for 50 bond lengths, and 1% high and 13% for 53 coordination numbers. No formation energy or thermal conductivity was compared.", "properties": {"density": {"bar": "met", "least_change_taken_as_resolved": "12%"}, "Young's modulus": {"bar": "missed, with an error in a change of 21% (23% among films), against a bar of 11% and 64% for predicting no change", "least_change_taken_as_resolved": "26%"}, "refractive index": {"bar": "missed, with an error in a change of 4.1% among films, against a bar of 3.5% and 19% for predicting no change", "least_change_taken_as_resolved": "7%"}, "dielectric constant κ": {"bar": "missed, with an error in a change of 37% (45% among films), against a bar of 15% and 90% for predicting no change", "least_change_taken_as_resolved": "57%"}, "Tauc gap": {"bar": "missed, with an error in a change of 23%, against a bar of 9% and 39% for predicting no change", "least_change_taken_as_resolved": "26%"}, "mean bond length": {"bar": "missed, with an error in a change of 2.7% among films, against a bar of 2% and 22% for predicting no change", "least_change_taken_as_resolved": "4%"}, "mean coordination number": {"bar": "missed, with an error in a change of 13% (15% among films), against a bar of 10% and 69% for predicting no change", "least_change_taken_as_resolved": "17%"}}}, "atoms_in_the_cell": {"Ba": 8, "O": 70, "Si": 6, "Ta": 20}, "density_g_per_cm3": 6.479, "youngs_modulus_gpa": 72.805, "mean_coordination": 6.029, "mean_bond_length_angstrom": 2.207, "formation_energy_ev_per_atom": -3.145, "static_dielectric_constant": 15.039, "refractive_index": 1.923, "tauc_gap_ev": 5.06, "bulk_modulus_gpa": 60.795, "shear_modulus_gpa": 27.993, "electronic_dielectric_constant": 3.581, "hse06_gap_between_levels_at_gamma_ev": 5.073, "failures": [], "structure_from_the_learned_potential": {"cubic_cell_side_angstrom": 11.611, "positions_angstrom": {"Ba": [[3.146, 5.3, 5.149], [9.144, 6.278, 4.208], [2.222, 1.93, 3.509], [0.443, 4.009, 9.37], [10.326, 10.581, 10.317], [8.031, 10.487, 4.535], [7.831, 4.209, 8.931], [6.597, 3.019, 3.826]], "O": [[9.599, 8.77, 6.629], [2.145, 9.119, 6.503], [0.753, 7.29, 2.672], [11.594, 10.856, 5.874], [0.249, 7.948, 5.049], [5.618, 6.792, 8.304], [4.259, 7.407, 10.323], [1.125, 1.721, 10.805], [6.697, 8.512, 10.606], [5.092, 5.787, 1.232], [2.627, 5.693, 1.485], [1.98, 11.588, 8.566], [6.225, 10.577, 8.965], [9.073, 7.943, 9.088], [4.093, 4.091, 3.127], [9.402, 1.19, 6.058], [9.822, 7.794, 11.436], [5.008, 0.727, 3.786], [4.171, 2.391, 5.709], [9.739, 8.529, 2.8], [7.987, 6.066, 10.866], [7.049, 8.669, 7.567], [4.363, 10.05, 5.263], [0.924, 0.423, 1.55], [7.078, 7.873, 4.875], [11.07, 2.266, 2.733], [9.25, 3.726, 4.673], [10.215, 5.645, 9.635], [0.261, 1.89, 5.421], [3.701, 2.311, 9.556], [6.423, 0.246, 6.23], [6.463, 10.419, 2.413], [2.21, 10.788, 11.192], [2.026, 2.462, 7.462], [3.759, 4.596, 7.605], [2.567, 6.888, 8.085], [2.77, 7.944, 4.299], [3.82, 3.516, 0.591], [5.978, 5.294, 5.484], [8.499, 10.17, 0.421], [9.846, 2.986, 8.102], [3.963, 9.402, 8.635], [4.48, 0.674, 7.657], [0.715, 6.675, 0.289], [10.086, 1.309, 0.007], [5.164, 4.38, 9.88], [8.426, 0.703, 8.35], [10.456, 5.93, 1.919], [6.654, 3.851, 0.16], [6.319, 1.622, 9.932], [7.686, 5.026, 2.441], [11.121, 0.727, 8.027], [7.188, 7.555, 1.439], [0.107, 9.47, 0.869], [0.312, 9.079, 8.259], [8.16, 6.481, 6.99], [1.719, 8.345, 10.288], [1.096, 4.56, 3.452], [4.086, 0.925, 11.532], [4.433, 7.618, 6.108], [2.633, 5.479, 10.35], [8.666, 1.197, 3.583], [1.266, 9.808, 3.285], [0.372, 3.783, 0.649], [5.418, 10.377, 0.211], [2.811, 8.569, 1.142], [5.916, 1.692, 1.308], [3.346, 11.221, 2.175], [2.563, 0.329, 5.704], [6.069, 2.679, 7.651]], "Si": [[9.713, 1.476, 7.621], [9.339, 6.788, 10.27], [8.525, 7.947, 7.585], [3.948, 4.709, 1.667], [3.459, 8.77, 5.546], [1.26, 8.302, 3.789]], "Ta": [[10.766, 7.904, 1.458], [6.978, 9.342, 0.816], [5.691, 8.666, 9.115], [11.499, 1.877, 0.908], [2.569, 0.751, 10.186], [1.136, 0.942, 6.839], [1.824, 10.272, 1.398], [11.495, 9.19, 6.447], [5.24, 2.611, 11.203], [4.114, 5.711, 9.185], [10.009, 2.114, 4.416], [6.491, 0.647, 8.257], [4.578, 0.346, 5.576], [2.54, 7.143, 11.529], [2.258, 8.615, 8.524], [6.271, 6.926, 6.195], [4.189, 2.689, 7.624], [6.975, 5.648, 0.916], [0.626, 5.252, 1.83], [5.112, 0.01, 1.615]]}}, "structure_relaxed_by_dft": {"cubic_cell_side_angstrom": 11.546, "positions_angstrom": {"Ba": [[2.985, 5.332, 5.116], [9.055, 6.259, 4.094], [2.25, 1.907, 3.528], [0.546, 4.01, 9.271], [10.19, 10.49, 10.169], [7.915, 10.406, 4.585], [7.798, 4.185, 8.848], [6.512, 3.038, 3.993]], "O": [[9.504, 8.691, 6.48], [2.088, 9.085, 6.422], [0.755, 7.284, 2.573], [11.535, 10.792, 5.87], [0.253, 7.85, 4.952], [5.541, 6.843, 8.192], [4.284, 7.355, 10.272], [1.192, 1.629, 10.658], [6.722, 8.356, 10.623], [5.088, 5.809, 1.303], [2.621, 5.692, 1.501], [1.884, 10.996, 8.497], [6.326, 10.49, 9.049], [8.989, 7.906, 8.983], [4.06, 4.087, 3.178], [9.398, 1.157, 6.046], [9.809, 7.812, 11.286], [4.936, 0.802, 3.923], [4.084, 2.417, 5.918], [9.707, 8.542, 2.766], [8.032, 6.009, 10.814], [6.991, 8.656, 7.462], [4.349, 10.049, 5.325], [1.071, 0.489, 1.51], [6.996, 7.792, 4.772], [11.043, 2.169, 2.726], [9.222, 3.722, 4.66], [10.219, 5.641, 9.491], [0.341, 1.957, 5.544], [3.745, 2.445, 9.745], [6.341, 0.16, 6.342], [6.395, 10.324, 2.434], [2.241, 10.77, 11.049], [2.073, 1.967, 8.003], [3.119, 4.499, 7.566], [2.607, 7.087, 8.006], [2.766, 8.004, 4.18], [3.816, 3.526, 0.643], [5.834, 5.209, 5.542], [8.469, 10.123, 0.473], [9.871, 2.971, 8.059], [4.03, 9.405, 8.603], [4.421, 0.762, 7.961], [0.752, 6.645, 0.21], [10.077, 1.25, 11.525], [5.099, 4.354, 8.993], [8.425, 0.696, 8.366], [10.368, 5.943, 1.814], [6.435, 3.977, 11.453], [6.346, 1.651, 9.955], [7.658, 4.808, 2.323], [11.043, 0.628, 8.059], [7.271, 7.461, 1.542], [0.113, 9.477, 0.767], [0.182, 8.884, 8.179], [8.077, 6.424, 6.912], [1.791, 8.339, 10.223], [1.028, 4.547, 3.394], [4.055, 0.809, 11.42], [4.362, 7.565, 6.0], [2.704, 5.44, 10.293], [8.563, 1.225, 3.607], [1.163, 9.811, 3.19], [0.388, 3.753, 0.595], [5.392, 10.216, 0.204], [2.85, 8.549, 1.134], [5.849, 1.669, 1.358], [3.363, 11.086, 2.234], [2.536, 0.306, 5.729], [6.162, 2.558, 7.527]], "Si": [[9.689, 1.456, 7.619], [9.336, 6.763, 10.152], [8.45, 7.904, 7.476], [3.944, 4.721, 1.718], [3.418, 8.767, 5.486], [1.238, 8.309, 3.699]], "Ta": [[10.712, 7.919, 1.401], [6.987, 9.226, 0.85], [5.705, 8.632, 9.115], [11.49, 1.856, 0.858], [2.629, 0.744, 9.897], [1.08, 0.819, 6.851], [1.83, 10.235, 1.288], [11.42, 9.078, 6.363], [5.19, 2.512, 11.242], [3.886, 5.848, 8.873], [9.955, 2.098, 4.396], [6.486, 0.647, 8.3], [4.523, 0.424, 5.692], [2.608, 7.114, 11.455], [2.195, 8.936, 8.517], [6.183, 6.89, 6.131], [4.278, 2.862, 7.845], [6.962, 5.624, 0.887], [0.612, 5.256, 1.757], [5.064, 11.471, 1.579]]}}, "run_times": ["melt and quench on the learned potential PET-MAD-S 1.6 (with VASP's single points, to correct its pressure), 6 runs (102 to 104 atoms): 9,008 to 10,919 s each on 4 vCPUs (AMD EPYC).", "r²SCAN+rVV10 relaxation in VASP, 6 runs (102 to 104 atoms): 922 to 2,841 s each on 16 vCPUs (AMD EPYC).", "r²SCAN response to a field in VASP, 4 runs (102 to 104 atoms): 1,954 to 3,166 s each on 16 vCPUs (AMD EPYC).", "r²SCAN+rVV10 force constants in VASP, 4 runs (102 to 104 atoms): 578 to 1,176 s each on 16 vCPUs (AMD EPYC, Intel Xeon).", "r²SCAN+rVV10 elastic constants in VASP, 6 runs (102 to 104 atoms): 1,061 to 2,107 s each on 16 vCPUs (AMD EPYC, Intel Xeon).", "HSE06 levels in VASP, 4 runs (102 to 104 atoms): 272 to 440 s each on 16 vCPUs (AMD EPYC).", "r²SCAN optical spectrum in VASP, 4 runs (102 to 104 atoms): 741 to 1,504 s each on 16 vCPUs (AMD EPYC)."]}